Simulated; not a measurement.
{"reaction": "IrCp(C2Me2)(CO) → IrCp(CO) + butyne", "what": "Loss of C2Me2 from (2-butyne)(carbonyl)(cyclopentadienyl)iridium as a neutral molecule, in the gas", "ligands": {"Cp": "cyclopentadienyl", "C2Me2": "2-butyne", "CO": "carbonyl"}, "about": "Each species is calculated as one uncharged molecule in vacuum, in its lowest form found, whatever its form in a real solid, liquid or vapour. Molecules are chosen to fill series, and some have never been made.", "series": ["Loss of C2Me2 from MCp(C2Me2)(CO) as a neutral molecule, in the gas", "Loss of L from IrCp(CO)L as a neutral molecule, in the gas"], "method": {"program": "The DFT code, in Gaussian basis sets, with all electrons and scalar relativity (X2C).", "structures": "Shapes, conformers and spins were searched with the learned potential OrbMol-v2. The lowest few of each spin were then relaxed in PBE0-D3(BJ), which also gave the harmonic vibrations. That used x2c-TZVPPall on C and H, and the energies' basis on other atoms.", "energies": "Single points on those structures, each with a search for lower electronic states, in x2c-TZVPPall (quadruple zeta from K on) with added diffuse functions, and with no counterpoise correction. Open shells are unrestricted, and so is a singlet where that lowers it. Each species has the spin that is lowest in ωB97M-V, which is the main method. ωB97M(2) is a double hybrid. Its second-order term can fail badly for a partly filled d shell, above all in the first row.", "CCSD(T)": "On restricted Hartree–Fock orbitals, in x2c-TZVPPall, plus MP2's change on going to x2c-QZVPPall with added diffuse functions. Hf to Hg instead have cc-pwCVTZ-PP and cc-pwCVQZ-PP, with core potentials. The valence is correlated, with any shells just under it, and the rest is frozen. It isn't extrapolated to a complete basis.", "thermal_terms": "An ideal gas at 1 bar, of rigid rotors with PBE0-D3(BJ)'s unscaled harmonic vibrations. The entropy of modes under about 100 cm⁻¹ is damped by Grimme's formula. Only one conformer counts, so entropies and free energies of floppy molecules are rough. All the methods share these terms, and the spin–orbit shift.", "charges_and_bond_orders": "Intrinsic charges and spin populations come from the DFT code's own form of intrinsic atomic orbitals, and bond orders are Wiberg–Mayer indices in similar orbitals.", "spin_orbit_coupling": "Its shift is that of self-consistent two-component PBE0, in a triple-zeta basis with spin–orbit core potentials on heavy atoms. A light degenerate radical has its first-order lowering instead, and a free F, Cl or Br atom has its hydride's shift plus that lowering (an atom's from the DFT code's built-in PBE atom)."}, "check_against_measurements": "This reaction counts as unchecked, as the check had too few cases like it. On 25 measured binding enthalpies of neutral ligands (mostly CO on transition metals, and amines and ethers on group 13), ωB97M-V is off by a mean of 13 kJ/mol (12%), and misses the marks that were set beforehand.", "check_of_the_search": "Of 139 random reactions that were searched again, with 2.5 times the effort and other random starts, 0 of 263 species and 2 of 32 saddles came out over 4 kJ/mol lower. The largest fall in a barrier was 41 kJ/mol (13%). The reaction enthalpies moved by a mean of 0.1 kJ/mol (0.04%). That leaves out 1 whose repeat hadn't ended.", "doubts": ["Some of these results are doubtful; see the notes after them."], "products_less_reactants": {"enthalpy_at_298_K_kJ_per_mol": {"ωB97M-V": 230.8, "PBE0-D3(BJ)": 244.3, "r²SCAN-D4": 236.9, "ωB97M(2)": 255.5, "CCSD(T)": 245.9}, "agreement": "The 5 values agree on its sign. They span 25 kJ/mol, or 11% of ωB97M-V's.", "its_parts_kJ_per_mol": {"ωB97M-V electronic energy": 245.1, "spin–orbit shift": -8.1, "PBE0-D3(BJ) zero-point energy": -8.2, "heating to 298 K": 2.0}, "PBE0-D3(BJ)_entropy_at_298_K_J_per_mol_K": 191, "ωB97M-V_Gibbs_energy_at_1_bar_kJ_per_mol": {"298 K": 174, "500 K": 135, "700 K": 96}, "D3(BJ)_dispersion's_part_of_PBE0's_value_kJ_per_mol": 21.7}, "the_broken_bond_in_PBE0-D3(BJ)": {"ligand": "C2Me2", "binds": "by 2 of its 2 possible donor atoms", "distances_Å": {"Ir–C": [2.094, 2.095]}, "sum_of_those_bonds'_orders": 1.09, "ligand's_intrinsic_charge_e": -0.2, "ligand's_Bader_charge_e": -0.13, "electronic_energy_to_part_the_unrelaxed_fragments_kJ_per_mol": 348, "their_relaxation_afterwards_kJ_per_mol": {"the rest": -8, "the ligand": -82}}, "ceilings_on_the_rate": {"method": "A rough ceiling, as no path was searched: the equilibrium constant, times the rate at which the two products would rejoin if every collision of hard spheres 5 Å across did so, and at most kT/h. A barrier to rejoining, a change of spin or the need to line up makes the real rate lower, perhaps by powers of ten. It's the forward rate alone, in the high-pressure limit, so a small molecule at a reactor's pressure can be far slower, and a surface far faster. The rates aren't checked against measurements, and an error of 10 kJ/mol changes one 8-fold at 300 °C. The methods share their entropies, whose error can be tenfold too, and isn't in the spread.", "200 °C": {"log10_of_the_rate_per_s": {"ωB97M-V": -5.7, "PBE0-D3(BJ)": -7.2, "r²SCAN-D4": -6.4, "ωB97M(2)": -8.4, "CCSD(T)": -7.4}, "spread_across_methods_in_powers_of_ten": 2.7, "in_ωB97M-V": {"set_by": "the products' parting", "ΔH_kJ_per_mol": 229, "log10_of_the_prefactor_of_exp(−ΔH/RT)_per_s": 19.6}}, "300 °C": {"log10_of_the_rate_per_s": {"ωB97M-V": -1.3, "PBE0-D3(BJ)": -2.5, "r²SCAN-D4": -1.8, "ωB97M(2)": -3.5, "CCSD(T)": -2.7}, "spread_across_methods_in_powers_of_ten": 2.2, "in_ωB97M-V": {"set_by": "the products' parting", "ΔH_kJ_per_mol": 228, "log10_of_the_prefactor_of_exp(−ΔH/RT)_per_s": 19.5}}, "400 °C": {"log10_of_the_rate_per_s": {"ωB97M-V": 1.8, "PBE0-D3(BJ)": 0.7, "r²SCAN-D4": 1.3, "ωB97M(2)": -0.1, "CCSD(T)": 0.6}, "spread_across_methods_in_powers_of_ten": 1.9, "in_ωB97M-V": {"set_by": "the products' parting", "ΔH_kJ_per_mol": 226, "log10_of_the_prefactor_of_exp(−ΔH/RT)_per_s": 19.4}}}, "species": [{"species": "IrCp(C2Me2)(CO)", "name": "(2-butyne)(carbonyl)(cyclopentadienyl)iridium", "formula": "C10H11IrO", "spin": "singlet", "spins_tried": ["singlet", "triplet"], "starts_relaxed": {"by the learned potential": 38, "by DFT, until clearly higher": 4}, "in_PBE0-D3(BJ)": {"bonds_to_the_centre": [{"ligand": "Cp", "count": 1, "binds": "by 5 of its 5 possible donor atoms", "distances_Å": {"Ir–C": [2.202, 2.266, 2.267, 2.302, 2.305]}, "sum_of_those_bonds'_orders": 1.1, "ligand's_intrinsic_charge_e": -0.39}, {"ligand": "C2Me2", "count": 1, "binds": "by 2 of its 2 possible donor atoms", "distances_Å": {"Ir–C": [2.094, 2.095]}, "sum_of_those_bonds'_orders": 1.09, "ligand's_intrinsic_charge_e": -0.2}, {"ligand": "CO", "count": 1, "distances_Å": {"Ir–C": 1.809}, "bond_order": 1.26, "relaxed_force_constant_N_per_m": 472, "ligand's_intrinsic_charge_e": -0.15}], "angles_degrees": {"C–Ir–C2Me2": [91], "C–Ir–Cp": [137], "C2Me2–Ir–Cp": [132]}, "centre's_charge_e": {"intrinsic": 0.75, "Bader": 0.57}, "dipole_moment_D": 2.87, "highest_filled_level_eV": -5.84, "orbital_gap_eV": 5.55, "zero_point_energy_kJ_per_mol": 471.4, "entropy_at_298_K_J_per_mol_K": 474, "strongest_harmonic_infrared_bands_[cm⁻¹,km/mol]": [[819, 76], [1050, 63], [2069, 948], [3036, 83], [3108, 46]], "atoms_Å": "Ir 0.000 0.000 0.000; C -0.136 -1.621 1.629; C 1.127 -1.750 0.992; C 1.853 -0.549 1.185; C 1.011 0.339 1.926; C -0.211 -0.339 2.230; H -0.913 -2.370 1.640; H 1.466 -2.611 0.439; H 2.855 -0.344 0.845; H 1.279 1.330 2.258; H -1.029 0.049 2.813; C -2.939 -0.857 -1.246; C -1.478 -0.736 -1.288; C -0.360 -0.877 -1.868; C 0.462 -1.290 -3.010; H -3.404 0.127 -1.159; H -3.261 -1.440 -0.380; H -3.318 -1.341 -2.150; H 1.219 -2.017 -2.707; H 0.993 -0.434 -3.431; H -0.153 -1.737 -3.795; C -0.157 1.659 -0.706; O -0.261 2.713 -1.160"}}, {"species": "IrCp(CO)", "name": "carbonyl(cyclopentadienyl)iridium", "formula": "C6H5IrO", "spin": "triplet", "⟨S²⟩_in_ωB97M-V": 2.006, "spins_tried": ["singlet", "triplet"], "electronic_energies_of_other_low_spins_over_this_one_kJ_per_mol": {"broken-symmetry singlet (a mixture of spins, with ⟨S²⟩ = 0.63 in ωB97M-V)": {"ωB97M-V": 8.4, "PBE0-D3(BJ)": 7.5, "r²SCAN-D4": 9.2, "ωB97M(2)": 5.5}}, "starts_relaxed": {"by the learned potential": 82, "by DFT, until clearly higher": 2}, "in_PBE0-D3(BJ)": {"bonds_to_the_centre": [{"ligand": "Cp", "count": 1, "binds": "by 5 of its 5 possible donor atoms", "distances_Å": {"Ir–C": [2.229, 2.241, 2.242, 2.26, 2.26]}, "sum_of_those_bonds'_orders": 1.54, "ligand's_intrinsic_charge_e": -0.31}, {"ligand": "CO", "count": 1, "distances_Å": {"Ir–C": 1.846}, "bond_order": 1.23, "relaxed_force_constant_N_per_m": 412, "ligand's_intrinsic_charge_e": -0.17}], "angles_degrees": {"C–Ir–Cp": [141]}, "centre's_charge_e": {"intrinsic": 0.48, "Bader": 0.36}, "centre's_intrinsic_spin_population": 1.3, "dipole_moment_D": 3.27, "highest_filled_level_eV": -5.59, "orbital_gap_eV": 2.76, "zero_point_energy_kJ_per_mol": 241.9, "entropy_at_298_K_J_per_mol_K": 377, "strongest_harmonic_infrared_bands_[cm⁻¹,km/mol]": [[531, 17], [543, 12], [825, 65], [1023, 26], [2082, 1202]], "atoms_Å": "Ir 0.000 0.000 0.000; C 2.228 -0.115 0.357; C 1.585 -1.145 1.095; C 0.714 -0.533 2.043; C 0.826 0.880 1.889; C 1.759 1.138 0.847; H 2.937 -0.258 -0.443; H 1.730 -2.204 0.956; H 0.101 -1.047 2.766; H 0.293 1.625 2.457; H 2.049 2.111 0.486; C -0.408 0.523 -1.723; O -0.599 0.874 -2.799"}}, {"species": "butyne", "name": "2-butyne", "formula": "C4H6", "smiles": "CC#CC", "spin": "singlet"}], "notes_on_the_results": {"doubts": ["In ωB97M-V the broken-symmetry singlet (a mixture of spins, with ⟨S²⟩ = 0.63 in ωB97M-V) of IrCp(CO) is only 8 kJ/mol higher, which is too little to be sure of its spin."]}, "run_times": ["search over shapes, conformers and spins, with the learned potential OrbMol-v2, 3 runs (10 to 23 atoms): 20 to 272 s each on 4 vCPUs (AMD EPYC).", "PBE0-D3(BJ) relaxations and vibrations, in the DFT code (23 atoms): 646 s on 16 vCPUs (AMD EPYC).", "single points in four functionals, with PBE0's charges and bond orders, in the DFT code (23 atoms): 162 s on 16 vCPUs (AMD EPYC).", "PBE0-D3(BJ) relaxations and vibrations, in the DFT code (13 atoms): 584 s on 8 vCPUs (AMD EPYC).", "single points in four functionals, with PBE0's charges and bond orders, in the DFT code, 2 runs (13 atoms): 211 to 322 s each on 8 vCPUs (AMD EPYC).", "PBE0-D3(BJ) relaxations and vibrations, in the DFT code (10 atoms): 13 s on 4 vCPUs (AMD EPYC).", "single points in four functionals, with PBE0's charges and bond orders, in the DFT code (10 atoms): 22 s on 4 vCPUs (AMD EPYC).", "PBE0 single points without and with spin–orbit coupling, in the DFT code (23 atoms): 25 s on 8 vCPUs (AMD EPYC).", "CCSD(T) in a triple-zeta basis, and MP2 in a quadruple-zeta one, in the DFT code (23 atoms): 40 s on one H200.", "PBE0 single points without and with spin–orbit coupling, in the DFT code, 2 runs (10 to 13 atoms): 4 to 84 s each on 4 vCPUs (AMD EPYC).", "CCSD(T) in a triple-zeta basis, and MP2 in a quadruple-zeta one, in the DFT code, in which at least one calculation stopped for want of memory (13 atoms): 195 s on 16 vCPUs (AMD EPYC).", "CCSD(T) in a triple-zeta basis, and MP2 in a quadruple-zeta one, in the DFT code (13 atoms): 778 s on 32 vCPUs (AMD EPYC).", "CCSD(T) in a triple-zeta basis, and MP2 in a quadruple-zeta one, in the DFT code (10 atoms): 13 s on 8 vCPUs (AMD EPYC).", "PBE0-D3(BJ) single points of the two unrelaxed fragments, in the DFT code (13 atoms): 24 s on 8 vCPUs (Intel Xeon)."]}